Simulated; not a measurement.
{"formula": "NaCa2PuTe4", "space_group": "P2/m", "property": "altermagnetism and spin splitting", "method": {"name": "r²SCAN+rVV10", "program": "dft", "known_error": "Its classing of a given order agreed with a second analysis for all 137 antiferromagnets in our tests, so it is as sure as the calculated order and structure."}, "notes": ["The values leave out spin–orbit coupling.", "The remaining notes are on the crystal's structure and ground state.", "A partly filled 5f shell has several states in r²SCAN, and a calculation can end in one that is up to 0.1 eV per atom above the lowest, with another gap and another ranking of the magnetic orders.", "The moments on plutonium are the spins alone, without the orbital moment, which opposes the spin and is usually as large or larger. The real moments on plutonium, and their order, may be quite different, or they may vanish. With five 5f electrons plutonium's real moment is about 1 μB at most, and with six it is zero, so a larger spin here doesn't mean a larger real moment.", "With moments on an open 5f shell, the gap in r²SCAN+rVV10 was typically one to two thirds of HSE06's in our tests, both without spin–orbit coupling, which may narrow them.", "r²SCAN+rVV10 can choose the wrong magnetic order, or give one to a crystal that really has none."], "structure": {"cell": {"a": 7.727, "b": 4.521, "c": 7.742, "beta": 109.03}, "sites": [["Na", "1a", 0, 0, 0], ["Ca", "1e", 0.5, 0.5, 0], ["Ca", "1g", 0.5, 0, 0.5], ["Pu", "1f", 0, 0.5, 0.5], ["Te", "2m", 0.2474, 0, 0.7473], ["Te", "2n", 0.2518, 0.5, 0.2559]], "relaxed_in": "r²SCAN+rVV10", "starting_structure": "a calculated one from the Alexandria database"}, "values": {"is_altermagnet": false, "largest_spin_moment_within_a_sphere_μB": 4.97}, "ground_state": {"method": "r²SCAN+rVV10", "program": "dft", "energy_above_hull_meV_per_atom": 26, "magnetic_order": "antiferromagnetic"}, "notes_on_the_results": {"notes": ["In the calculated order, spins are opposed in all of the Pu–Pu pairs at 4.52 Å. The real crystal's pattern can be another.", "It isn't an altermagnet, since a translation takes one spin's atoms to the other's, which makes the two spins' bands the same at every k-point. None of the orders that were searched is one."]}}